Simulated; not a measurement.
{"formula": "Tl2MnF4", "space_group": "I4/mmm", "property": "refractive index and optical absorption", "method": {"name": "r²SCAN+U by independent particles, moved to HSE06's gap, without excitons, local fields, phonons or spin–orbit coupling", "program": "dft", "known_error": "We have no test on magnets, and in our tests on 54 other crystals with direct gaps over 1.2 eV, it missed the refractive index measured below the gap by 3% on average."}, "notes": ["In a magnet one shift for all transitions is crude, and those within an ion's own shell, which colour many such crystals, are missing. If p, d or f levels of Tl form a band edge, spin–orbit coupling mixes them, which can brighten a weak or forbidden transition, though not one that parity forbids, and can shrink the spread between polarisations.", "Spin–orbit coupling, which is left out, narrows the band gap by an estimated 0.18 eV, and may move the onsets by as much.", "The onsets share the error of HSE06's gap. In our tests on 44 magnetic insulators of 3d metals, HSE06 missed the measured gap, mostly an edge of absorption, by 0.7 eV on average, and was usually too wide.", "The remaining notes are on the crystal's structure and ground state.", "In our tests on five chlorides and bromides, the gap in r²SCAN with a U was up to 1.5 eV too narrow. We have tested no fluoride, whose gap may be several eV too narrow.", "With spin–orbit coupling a gap in r²SCAN+U is usually too narrow, so it needn't be nearer the real one than the gap without.", "r²SCAN+U can choose the wrong magnetic order, or give one to a crystal that really has none."], "caution": "Some of these results are doubtful; see the notes after them.", "values": {"refractive_index_at_long_wavelengths": 1.83, "electronic_permittivity": 3.36, "refractive_index_at_589_nm": 1.87, "refractive_index_at_589_nm_by_polarisation": {"across c": 1.87, "along c": 1.89}, "birefringence_at_long_wavelengths": 0.013, "birefringence_at_589_nm": 0.017, "abbe_number": 27, "onset_of_direct_absorption_at_1_per_μm_eV": 4.1, "onset_above_band_gap_eV": 0.6, "onset_of_direct_absorption_at_10_per_μm_eV": 5.24, "direct_absorption_at_589_nm_per_μm": 0, "efficiency_of_an_ideal_solar_cell_0.5_μm_thick_by_direct_absorption_percent": 0.2}, "structure": {"cell": {"a": 4.211, "c": 13.863}, "sites": [["Tl", "4e", 0, 0, 0.35], ["Mn", "2a", 0, 0, 0], ["F", "4c", 0, 0.5, 0], ["F", "4e", 0, 0, 0.1521]], "relaxed_in": "r²SCAN+U (U = 1.7 eV on Mn)", "starting_structure": "a guess, made by putting other elements into another crystal's structure, and relaxing or resizing it with learned potentials"}, "ground_state": {"method": "r²SCAN+U", "program": "dft", "energy_above_hull_meV_per_atom": 18, "magnetic_order": "antiferromagnetic"}, "notes_on_the_results": {"notes": ["Every transition is moved up by 0.93 eV, which makes the least direct gap 3.53 eV, as in HSE06. The band gap in HSE06 is 3.50 eV, and without phonons nothing is absorbed between the two.", "The transition across r²SCAN+U's least direct gap is weak: its Kane energy 2|p|²/m is 0.02 eV, as a mean over polarisations (0.03 across c and 0.00 along c). The first transition at that point whose mean Kane energy is 1 eV or more lies 1.59 eV higher.", "Direct absorption that is under 1 per μm, but can still matter in a thick piece, begins at the least direct gap of 3.53 eV.", "Some polarisation reaches 1 per μm at 4.05 eV, and at 4.39 eV all of them do, a spread of 0.34 eV. By axis, it is first reached at 4.37 eV across c and 4.05 eV along c.", "Up to 11 eV, the mean ε₂, smoothed by 0.1 eV, has peaks of 0.75 at 4.7 eV, 4.8 at 6.6 eV, 4.1 at 8.0 eV and 4.1 at 9.2 eV.", "The order of its spins splits polarisations that the given structure makes alike, so the spread of the onsets is unsure, and the birefringence may owe something to that order."]}, "run_times": {"this_property": ["HSE06 single point with band energies (14 atoms, 36 k-points, bands at 6 k-points, spin-polarised): 27 s on 16 vCPUs (AMD EPYC).", "r²SCAN+U single point with independent-particle optics (14 atoms, 200 k-points, 100-point k-mesh for the optics, 129 bands, k·p interpolation between the k-points, spin-polarised): 32 s on 16 vCPUs (AMD EPYC).", "r²SCAN+U single point with independent-particle optics (14 atoms, 200 k-points, 1 k-point for the optics, 35 empty bands, spin-polarised): 21 s on 16 vCPUs (AMD EPYC).", "Together these used 21 vCPU-minutes."]}}